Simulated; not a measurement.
{"formula": "Ga2Sn2S5", "space_group": "Pna2_1", "property": "relaxed structure and ground state", "method": {"name": "r²SCAN", "program": "dft", "spin_orbit_shift_from": {"band gap": "r²SCAN+SOC", "formation energy": "r²SCAN+SOC"}, "in_general": "The crystal is relaxed with density functional theory in a plane-wave PAW code, using r²SCAN, a meta-GGA functional, with spin. DFT starts from a learned potential's guess (PET-MAD or PET-OMat) where that lies near the starting structure, and from the starting structure too where the guess goes far. A few collinear magnetic orders are tried wherever a moment survives, and the relaxation keeps the starting symmetry unless such an order lowers it. All this is at 0 K, for perfectly ordered crystals, without zero-point energy, spin–orbit coupling, a Hubbard U or long-range dispersion forces."}, "values": {"volume_Å3_per_atom": 24.22, "density_g_per_cm3": 4.09, "formation_energy_eV_per_atom": -0.686, "cohesive_energy_eV_per_atom": 3.68, "band_gap_eV": 1.98, "least_direct_gap_eV": 2.06, "formation_energy_with_spin_orbit_eV_per_atom": -0.681, "band_gap_with_spin_orbit_eV": 1.93, "magnetic_order": "none"}, "structure": {"cell": {"a": 12.554, "b": 6.328, "c": 10.973}, "sites": [["Ga", "4a", 0.1815, 0.1546, 0], ["Ga", "4a", 0.2307, 0.6471, 0.1663], ["Sn", "4a", 0.0215, 0.4469, 0.5256], ["Sn", "4a", 0.0377, 0.0496, 0.297], ["S", "4a", 0.0059, 0.1438, 0.0588], ["S", "4a", 0.0597, 0.6469, 0.2416], ["S", "4a", 0.1736, 0.9802, 0.8157], ["S", "4a", 0.2131, 0.4904, 0.6424], ["S", "4a", 0.228, 0.4956, 0.9799]], "relaxed_in": "r²SCAN", "starting_structure": "a measured one from the Crystallography Open Database", "before_relaxation": {"space_group": "Pna2_1", "cell": {"a": 12.41, "b": 6.22, "c": 10.88}, "sites": [["Ga", "4a", 0.1804, 0.145, 0], ["Ga", "4a", 0.2321, 0.6374, 0.1695], ["Sn", "4a", 0.0212, 0.4455, 0.527], ["Sn", "4a", 0.0452, 0.0508, 0.3004], ["S", "4a", 0.0031, 0.138, 0.0578], ["S", "4a", 0.0595, 0.6377, 0.246], ["S", "4a", 0.1711, 0.964, 0.8156], ["S", "4a", 0.2142, 0.4879, 0.6471], ["S", "4a", 0.2271, 0.4934, 0.9778]]}}, "measured": ["Measured at an unlisted temperature: a = 12.410 Å, b = 6.220 Å and c = 10.880 Å (Acta Crystallographica C 39, 814, 1983; COD 2020143). The relaxed volume is 3.8% larger. In the measured cell, the relaxed fractional coordinates put every atom within 0.11 Å of its measured place."], "notes_on_the_results": {"notes": ["Relaxed Ga₂Sn₂S₅: space group Pna2_1, 36 atoms in the primitive cell, 24.22 Å³ per atom, 4.09 g/cm³", "Neighbours: Ga1 and Ga2 have 4 S at 2.25 to 2.31 Å [GaS₄ tetrahedron, angles 101 to 117°]. Sn1 and Sn2 have 4 S (3 at 2.63 to 2.74 and 1 at 3.17 to 3.19 Å) [SnS₄, all to one side, with angles of 74 to 159°; more S from 3.40 Å]. S1 has 1 Ga at 2.30 Å and 3 Sn (1 at 2.64, 1 at 2.71 and 1 at 3.17 Å). S2 has 1 Ga at 2.30 Å and 2 Sn at 2.63 and 2.65 Å. S3 and S4 have 2 Ga at 2.29 to 2.31 Å (109 to 113° apart) and 1 Sn at 2.67 to 2.74 Å. S5 has 2 Ga at 2.25 and 2.26 Å (109° apart) and 1 Sn at 3.19 Å. The shortest Sn–Sn distance is 3.56 Å, Ga–Sn 3.57 Å and Ga–Ga 3.66 Å.", "Formation energy: −0.686 eV per atom, from α-Ga (space group Cmce), grey Sn (space group Fd-3m) and orthorhombic S₈ (space group Fddd).", "Magnetism: no moments survive from a start with parallel spins.", "Band gap (r²SCAN): 1.98 eV, indirect, from a point near k = (0, 0.16, 0) to a point near k = (0.36, 0.32, 0.02). At their nearest, the two edges' k-points lie 0.24 Å⁻¹ apart. The least direct gap is 2.06 eV, at a point near k = (0, 0.27, 0). Here k is in the reciprocal axes of the conventional cell.", "Band gap in r²SCAN, with spin–orbit coupling: 1.93 eV, against 1.98 eV without it. With it the least direct gap is 2.01 eV.", "In r²SCAN the coupling raises the formation energy by 0.005 eV per atom, to −0.681."]}, "run_times": {"this_calculation": ["The learned potential PET-MAD, first guess at the structure, which DFT may not use (36 atoms): 17 s on 4 vCPUs (AMD EPYC).", "r²SCAN single point, 2 runs (36 atoms): 21 s (12 k-points, spin-polarised) and 22 s (54 k-points) on 16 vCPUs (AMD EPYC).", "r²SCAN single point (36 atoms, 8 k-points): 23 s on 4 vCPUs (AMD EPYC).", "r²SCAN relaxation (36 atoms, 12 k-points, 6 steps): 23 s on 16 vCPUs (AMD EPYC).", "r²SCAN single point with band energies, 3 runs (36 atoms, 12 k-points): from 25 s (bands at 17 k-points) to 38 s (bands at 40 k-points) on 16 vCPUs (AMD EPYC), summing to 94 s.", "r²SCAN+SOC single point with band energies (36 atoms, 8 k-points, bands at 15 k-points): 65 s on 16 vCPUs (AMD EPYC).", "Together these used 63 vCPU-minutes."]}}